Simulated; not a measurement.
{"formula": "Sr2LaTi2O7", "space_group": "Cm", "property": "electric field gradients and quadrupole couplings", "method": {"name": "r²SCAN+U (U = 1.4 eV on Ti)", "program": "dft", "known_error": "In our tests on 74 crystals, none a known magnet or with a U, 83 quadrupole couplings lay typically 10% from the measured ones, but small ones can be far off, and in four salts with nearly degenerate d orbitals Fe's Mössbauer splittings were mostly 1.6 to 3 times too large."}, "notes": ["The gradients are for atoms at rest. Vzz is the tensor's principal value of largest size. A coupling is the size of eQVzz/h, for the isotope's tabulated quadrupole moment Q (Stone, IAEA, INDC(NDS)-0833, 2021). A site's number counts its element's sites in the structure's order.", "The gradients are those of the magnetic state, whose order, uneven filling of the orbitals or slight distortion can give a site a gradient or an asymmetry that the structure's symmetry forbids. Where it makes a site's atoms differ, the largest is given. An NQR line leaves out the hyperfine field of that order, which would split it.", "The remaining notes are on the crystal's structure and ground state.", "r²SCAN+U can choose the wrong magnetic order, or give one to a crystal that really has none.", "A U can give moments to a compound with one d electron that really has none, as it does the metal SrVO₃, and VO₂, whose ions really pair.", "With a U, an order of the d orbitals can distort a crystal far more than it really does."], "caution": "Some of these results are doubtful; see the notes after them.", "structure": {"cell": {"a": 20.804, "b": 3.92, "c": 7.88, "beta": 100.92}, "sites": [["Sr", "2a", 0, 0, 0], ["Sr", "2a", 0.0001, 0, 0.5015], ["Sr", "2a", 0.1775, 0, 0.0882], ["Sr", "2a", 0.1775, 0, 0.5907], ["La", "2a", 0.8102, 0, 0.4058], ["La", "2a", 0.8101, 0, 0.9059], ["Ti", "2a", 0.4001, 0, 0.2006], ["Ti", "2a", 0.4, 0, 0.7009], ["Ti", "2a", 0.5925, 0, 0.7969], ["Ti", "2a", 0.593, 0, 0.2972], ["O", "2a", 0.0915, 0, 0.2964], ["O", "2a", 0.092, 0, 0.7967], ["O", "2a", 0.2974, 0, 0.1471], ["O", "2a", 0.2973, 0, 0.6515], ["O", "2a", 0.392, 0, 0.4484], ["O", "2a", 0.3933, 0, 0.9456], ["O", "2a", 0.4918, 0, 0.2476], ["O", "2a", 0.4925, 0, 0.7458], ["O", "2a", 0.5915, 0, 0.0409], ["O", "2a", 0.592, 0, 0.5522], ["O", "2a", 0.6969, 0, 0.8495], ["O", "2a", 0.6978, 0, 0.3492], ["O", "2a", 0.8922, 0, 0.1967], ["O", "2a", 0.8932, 0, 0.6974]], "relaxed_in": "r²SCAN+U (U = 1.4 eV on Ti)", "starting_structure": "a calculated one, made by putting other elements into a structure from the Materials Project or the Crystallography Open Database and relaxing it with the learned potential PET-OMat"}, "values": {"sites": {"Sr1": {"Vzz_1e21_V_per_m2": 1.4, "asymmetry": 0.22, "isotope": "87Sr", "quadrupole_coupling_size_MHz": 10.3, "highest_NQR_line_MHz": 1.71}, "Sr2": {"Vzz_1e21_V_per_m2": 1.74, "asymmetry": 0.06, "isotope": "87Sr", "quadrupole_coupling_size_MHz": 12.8, "highest_NQR_line_MHz": 2.14}, "Sr3": {"Vzz_1e21_V_per_m2": -5.85, "asymmetry": 0.03, "isotope": "87Sr", "quadrupole_coupling_size_MHz": 43.1, "highest_NQR_line_MHz": 7.19}, "Sr4": {"Vzz_1e21_V_per_m2": -5.91, "asymmetry": 0.05, "isotope": "87Sr", "quadrupole_coupling_size_MHz": 43.6, "highest_NQR_line_MHz": 7.26}, "La1": {"Vzz_1e21_V_per_m2": -17.1, "asymmetry": 0.01, "Vzz_axis": "towards a neighbouring O", "isotope": "139La", "quadrupole_coupling_size_MHz": 85.1, "highest_NQR_line_MHz": 18.2}, "La2": {"Vzz_1e21_V_per_m2": -15.4, "asymmetry": 0.0, "Vzz_axis": "towards a neighbouring O", "isotope": "139La", "quadrupole_coupling_size_MHz": 76.8, "highest_NQR_line_MHz": 16.5}, "Ti1": {"Vzz_1e21_V_per_m2": 1.04, "asymmetry": 0.81, "isotope": "49Ti", "quadrupole_coupling_size_MHz": 6.21, "highest_NQR_line_MHz": 1.24}, "Ti2": {"Vzz_1e21_V_per_m2": null}, "Ti3": {"Vzz_1e21_V_per_m2": 4.56, "asymmetry": 0.07, "isotope": "49Ti", "quadrupole_coupling_size_MHz": 27.2, "highest_NQR_line_MHz": 5.83}, "Ti4": {"Vzz_1e21_V_per_m2": -4.02, "asymmetry": 0.45, "isotope": "49Ti", "quadrupole_coupling_size_MHz": 24.0, "highest_NQR_line_MHz": 5.04}, "O1": {"Vzz_1e21_V_per_m2": -0.34, "asymmetry": 0.05, "isotope": "17O", "quadrupole_coupling_size_MHz": 0.213, "highest_NQR_line_MHz": 0.064}, "O2": {"Vzz_1e21_V_per_m2": -1.26, "asymmetry": 0.06, "isotope": "17O", "quadrupole_coupling_size_MHz": 0.778, "highest_NQR_line_MHz": 0.233}, "O3": {"Vzz_1e21_V_per_m2": -1.7, "asymmetry": 0.15, "isotope": "17O", "quadrupole_coupling_size_MHz": 1.05, "highest_NQR_line_MHz": 0.314}, "O4": {"Vzz_1e21_V_per_m2": -1.5, "asymmetry": 0.0, "isotope": "17O", "quadrupole_coupling_size_MHz": 0.932, "highest_NQR_line_MHz": 0.279}, "O5": {"Vzz_1e21_V_per_m2": 0.67, "asymmetry": 0.89, "isotope": "17O", "quadrupole_coupling_size_MHz": 0.412, "highest_NQR_line_MHz": 0.111}, "O6": {"Vzz_1e21_V_per_m2": -0.7, "asymmetry": 0.82, "isotope": "17O", "quadrupole_coupling_size_MHz": 0.433, "highest_NQR_line_MHz": 0.118}, "O7": {"Vzz_1e21_V_per_m2": -0.28, "asymmetry": 0.32, "isotope": "17O", "quadrupole_coupling_size_MHz": 0.171, "highest_NQR_line_MHz": 0.05}, "O8": {"Vzz_1e21_V_per_m2": 0.71, "asymmetry": 0.67, "isotope": "17O", "quadrupole_coupling_size_MHz": 0.439, "highest_NQR_line_MHz": 0.123}, "O9": {"Vzz_1e21_V_per_m2": 0.5, "asymmetry": 0.87, "isotope": "17O", "quadrupole_coupling_size_MHz": 0.312, "highest_NQR_line_MHz": 0.084}, "O10": {"Vzz_1e21_V_per_m2": 0.51, "asymmetry": 0.7, "isotope": "17O", "quadrupole_coupling_size_MHz": 0.318, "highest_NQR_line_MHz": 0.088}, "O11": {"Vzz_1e21_V_per_m2": 0.09, "asymmetry": 0.98, "isotope": "17O", "quadrupole_coupling_size_MHz": 0.056, "highest_NQR_line_MHz": 0.015}, "O12": {"Vzz_1e21_V_per_m2": 0.69, "asymmetry": 0.95, "isotope": "17O", "quadrupole_coupling_size_MHz": 0.428, "highest_NQR_line_MHz": 0.114}, "O13": {"Vzz_1e21_V_per_m2": -0.71, "asymmetry": 0.24, "isotope": "17O", "quadrupole_coupling_size_MHz": 0.441, "highest_NQR_line_MHz": 0.131}, "O14": {"Vzz_1e21_V_per_m2": -0.53, "asymmetry": 0.99, "isotope": "17O", "quadrupole_coupling_size_MHz": 0.328, "highest_NQR_line_MHz": 0.087}}}, "ground_state": {"method": "r²SCAN+U", "program": "dft", "energy_above_hull_meV_per_atom": 6, "magnetic_order": "ferromagnetic", "kind_of_order_is_decided_in_this_method": false}, "notes_on_the_results": {"notes": ["In 10²¹ V/m², Vzz comes out as −0.73 (asymmetry 0.91) at Ti2. That isn't given as a value, since it changes much with the k-points.", "At Sr1, Sr2, Sr3, Sr4, Ti1, Ti3, Ti4, O1, O2, O3, O4, O5, O6, O7, O8, O9, O10, O11, O12, O13 and O14, a coarser mesh of k-points may change the gradient by up to a quarter, or by 0.04 × 10²¹ V/m² where it is small.", "Where the asymmetry is near 1, Vzz's sign and axis say little.", "The remaining notes are on the crystal's structure and ground state.", "The crystal's structure is within 0.1 Å of space group I4mm.", "The crystal's relaxation began in space group I4mm with 12 atoms in the primitive cell, and didn't keep that symmetry.", "The electrons with a U may settle in several states, and this is the lowest that a search found in this cell.", "The ground state's Fermi level lies about 1.2 eV above a gap of about 2.0 eV, with 2 electrons between them for every 24 atoms.", "The crystal comes out as a metal with its U, which suits insulators: a U favours moments, and an order of charges or orbitals that would open a gap can be missed."]}, "run_times": {"this_property": ["r²SCAN+U single point with electric field gradients, 2 runs (48 atoms, spin-polarised): 4.7 min (96 k-points) and 13 min (180 k-points) on 16 vCPUs (AMD EPYC)."]}}